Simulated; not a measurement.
{"formula": "BaRuO3", "space_group": "P6_3/mmc", "property": "surface energy and work function", "of": {"face": "(0 0 0 1)", "terminations": ["Ru, with 3 O at 1.13 Å beneath it as cut", "3 O, with Ba at 0.15 Å beneath it as cut"]}, "method": {"name": "r²SCAN on a slab", "program": "dft", "known_error": "In our r²SCAN tests on four faces of Fe and Ni, work functions were 0.25 to 1.0 eV too low, and Fe's mean surface energy matched measurement; other magnets' are untested."}, "notes": ["Those differ slightly, which adds to the error of any difference between the runs, and can by itself fail a check.", "The slab was started in the crystal's magnetic order, and no other was tried at the face.", "The surface stress is rough: in our test on one face of a metal, it went from 0.8 to 1.9 N/m with the mesh and the thickness.", "The moments are sizes, for each element's outermost atoms, however deep those lie. Each is within a sphere whose radius is about 0.4 of its atom's shortest bond, so a change in that bond at the face changes the value by that alone.", "The cut breaks 21.0 Ba–O (2.94 Å) and 10.5 Ru–O (1.99 Å) bonds per nm², for the two new faces together.", "The slab's two sides differ, so its energy and stress are their means, and any pair of numbers is in the order of the terminations.", "The slab is bare and stoichiometric. A learned potential (PET-OMat) chose its cut and starting positions, from which r²SCAN relaxed it, with its middle held. A reconstruction may have been missed, and no other thickness was tried.", "The remaining notes are on the crystal's structure and ground state.", "The measured crystal that matches it was made under high pressure, and may be only metastable at normal pressure.", "Without a U, r²SCAN can turn an insulating oxide or halide with moments into a metal.", "r²SCAN can give a metal moments that are too large, or that the real one lacks, and can choose the wrong order."], "caution": "The crystal's structure or ground state is in some doubt; see the notes after the results.", "structure": {"cell": {"a": 5.744, "c": 14.124}, "sites": [["Ba", "2b", 0, 0, 0.25], ["Ba", "4f", "1/3", "2/3", 0.0906], ["Ru", "2a", 0, 0, 0], ["Ru", "4f", "1/3", "2/3", 0.6564], ["O", "6h", 0.5148, 0.0296, 0.25], ["O", "12k", 0.1645, 0.329, 0.5801]], "relaxed_in": "r²SCAN", "starting_structure": "a measured one from the Crystallography Open Database", "slab": {"atoms": 30, "thickness_A": 14.1, "surface_cell": {"a": 5.74, "b": 5.74, "gamma": 120.0}}}, "values": {"mean_surface_energy_J_per_m2": 1.28, "work_function_eV": [4.18, 4.1], "mean_tensile_surface_stress_averaged_over_directions_N_per_m": -1.2, "outer_atoms_move_out_from_slab_middle_A": [{"Ru": -0.54}, {"O": -0.11}], "moment_within_spheres_of_topmost_atoms_μB": [{"Ru": 0.72}, {"Ru": 1.22}], "their_moment_within_spheres_in_the_crystal_μB": [{"Ru": 1.15}, {"Ru": 1.1}]}, "ground_state": {"method": "r²SCAN", "program": "dft", "energy_above_hull_meV_per_atom": 0, "magnetic_order": "ferromagnetic"}, "notes_on_the_results": {"notes": ["Another cut of this face gives 1.29 J/m².", "The remaining notes are on the crystal's structure and ground state.", "The Ru ions lie on a symmetry axis and, by a rough count from the net moment, may have their d level partly filled, and no run started from a Jahn–Teller distortion that alternates from ion to ion. So r²SCAN could have missed a gap that needs such a distortion, or an order of the orbitals or charges.", "The ground state leaves out spin–orbit coupling, which is strong on Ru, and can change or remove the moments, and with them the order and any gap."]}, "run_times": {"this_property": ["The learned potential PET-OMat, first guess at the structure, which DFT may not use (30 atoms): 14 s on 4 vCPUs (AMD EPYC).", "The learned potential PET-OMat, screening and relaxations of candidate slabs, 4 runs: from 1.9 min (at most 96 atoms, 1 face) to 6.3 min (at most 159 atoms, 7 faces) on 16 vCPUs (AMD EPYC), summing to 14 min.", "r²SCAN relaxation in a fixed cell, with its SCF unconverged (90 atoms, 21 k-points, spin-polarised, cell with vacuum): 2.1 h on 16 vCPUs (AMD EPYC).", "r²SCAN relaxation in a fixed cell (90 atoms, 21 k-points, spin-polarised, cell with vacuum, 7 steps): 3.9 h on 32 vCPUs (Intel Xeon).", "r²SCAN relaxation in a fixed cell (60 atoms, 28 k-points, spin-polarised, cell with vacuum, 12 steps): 39 min on 16 vCPUs (AMD EPYC).", "r²SCAN single point (90 atoms, 40 k-points, spin-polarised, cell with vacuum): 12 min on 16 vCPUs (AMD EPYC).", "r²SCAN single point, 6 runs (spin-polarised): from 45 s (30 atoms, 500 k-points) to 4.3 min (30 atoms, 560 k-points) on 16 vCPUs (AMD EPYC), summing to 16 min.", "r²SCAN single point, 2 runs (90 atoms, 40 k-points, spin-polarised, cell with vacuum): 6.3 to 9.2 min each on 32 vCPUs (AMD EPYC).", "r²SCAN relaxation in a fixed cell, 3 runs (spin-polarised, cell with vacuum, 7 steps): from 65 s (30 atoms, 49 k-points) to 11 min (90 atoms, 21 k-points) on 16 vCPUs (AMD EPYC), summing to 22 min.", "Together these used 193 vCPU-hours.", "These runs were for 5 cuts of its faces together."]}}